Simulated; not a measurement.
{"formula": "La2Ni3ZnP4", "space_group": "P-4m2", "property": "Bader charges", "method": {"name": "r²SCAN, with Bader's analysis of the density", "program": "our DFT code", "known_error": "In our tests on over 100 crystals, our DFT code's and VASP's mean charges of an element differed by 0.01 e in the median, and by about 0.3 e at most, in perchlorates, where our DFT code's match a calculation with all the electrons."}, "notes": ["Sites are numbered by element in the order of the structure's list, and are given only where an element's atoms differ by 0.05 e or more.", "A Bader charge is not an oxidation state: in a salt it's usually smaller, and in an alloy it also counts how the atoms share the space.", "Our own script averages the atoms' charges, and gives any maximum of the density on a bond between two like atoms of a non-metal or metalloid to those atoms.", "Electrons between the atoms, as in an electride, count as an atom's unless the density has a maximum there."], "values": {"mean_charges_e": {"La": 1.57, "Ni": -0.06, "Zn": 0.48, "P": -0.86}, "charges_of_unlike_sites_e": {"P1": -0.61, "P2": -0.61, "P3": -1.11}, "mean_basin_volumes_Å3": {"La": 19.6, "Ni": 12.3, "Zn": 12.1, "P": 18.0}}, "structure": {"cell": {"a": 4.133, "c": 9.374}, "sites": [["La", "2g", 0, 0.5, 0.2588], ["Ni", "1a", 0, 0, 0], ["Ni", "2g", 0, 0.5, 0.6054], ["Zn", "1b", 0.5, 0.5, 0], ["P", "1c", 0.5, 0.5, 0.5], ["P", "1d", 0, 0, 0.5], ["P", "2g", 0, 0.5, 0.8612]], "relaxed_in": "r²SCAN", "starting_structure": "a calculated one from the Alexandria database"}, "ground_state": {"method": "r²SCAN", "program": "our DFT code", "energy_above_hull_meV_per_atom": 45, "magnetic_order": "none"}, "run_times": {"this_property": ["Our DFT code, r²SCAN single point with Bader charges (10 atoms, 576 k-points): 52 s on 4 vCPUs (AMD EPYC)."]}}